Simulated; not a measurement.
{"material": "amorphous Zr₀.₇Mg₀.₃O₁.₇ on GaN", "family": "amorphous insulators on GaN and silicon carbide", "design": {"channel": "GaN", "host": "Zr", "guest": "Mg", "share": 0.3, "nitrogen": 0}, "what": "one periodic stack of amorphous Zr₀.₇Mg₀.₃O₁.₇ and GaN(0001), with two interfaces", "formula": "Ga120Mg12Zr28H18N120O77", "method": "Quenched from the melt with the learned potential PET-MAD, and partly relaxed in r²SCAN with the channel's inner planes held. The barriers use this stack's line-up, HSE06 edges for the channel, and dielectric-dependent PBE0 edges for the vibrating glass. The channel is two mirrored halves, whose backs are capped with hydrogen and face each other across a gap.", "check_against_measurements": {"summary": "Barriers for holes were compared with 18 photoemission values from three groups, mostly of simple oxides on GaN. A change of insulator within one group's values was 0.63 eV off, against 1.03 eV for predicting no change, but among the metal oxides alone it was hardly better than predicting no change. Barriers for electrons failed the same check (1.6 eV off, no better than no change), and oxynitrides, the interface's own dipole and the other properties are unchecked.", "properties": {"barrier for holes": {"bar": "missed, with an error in a change of 0.63 eV, where 0.5 was allowed and predicting no change gives 1.03", "least_change_taken_as_resolved": "0.65 eV"}}, "failed": {"barrier for electrons": "an error in a change of 1.63 eV, against a bar of 0.50 and 1.60 for predicting no change"}}, "caveats": ["The hybrid's gaps of these glasses can miss those of real films by about 2 eV either way. Silica's is 9.9 eV against a measured 8.9 (Afanas'ev and Stesmans, 2000), and MgO's barriers on GaN are 2.3 eV for holes and 0.1 for electrons, against a measured 1.2 and 2.8 (Supardan and colleagues, 2019)."], "caution": "Some of these results are doubtful; see the notes after them.", "against_photoemission": "This very pair wasn't compared. In the check's ZrO₂ on GaN, the insulator's conduction edge over the channel's valence edge is 0.32 eV below one group's measured value, and the barrier for holes is 0.75 eV above one group's measured value. This design may miss by another amount.", "quench_ps": 13.8, "barriers_ev": {"electrons": 1.345, "holes": 1.219}, "r2scan_gap_at_one_k_point_ev": 2.352, "largest_force_left_ev_angstrom": 0.059, "structure_from_learned_potential": {"lattice_angstrom": [[9.567, 5.524, 0.0], [-9.567, 5.524, 0.0], [0.0, 0.0, 44.926]], "sites_fractional": [["Ga", 0.0049, 0.5012, 0.6199], ["Ga", 0.1714, 0.8363, 0.6238], ["Ga", 0.0028, 0.0013, 0.6261], ["Ga", 0.1641, 0.3283, 0.6244], ["Ga", 0.332, 0.6646, 0.6246], ["Ga", 0.3337, 0.1671, 0.6254], ["Ga", 0.5038, 0.4993, 0.624], ["Ga", 0.6686, 0.8315, 0.626], ["Ga", 0.4998, 0.9981, 0.6243], ["Ga", 0.6678, 0.3331, 0.6242], ["Ga", 0.8369, 0.6657, 0.6266], ["Ga", 0.8321, 0.1675, 0.6258], ["N", 0.1724, 0.6717, 0.6087], ["N", 0.3356, 0.0026, 0.6101], ["N", 0.168, 0.1655, 0.6105], ["N", 0.3326, 0.4966, 0.6109], ["N", 0.5019, 0.8307, 0.6109], ["N", 0.4994, 0.3317, 0.6104], ["N", 0.6714, 0.6669, 0.6112], ["N", 0.8338, 0.9994, 0.6114], ["N", 0.6658, 0.1651, 0.6104], ["N", 0.8351, 0.5011, 0.6099], ["N", 0.0013, 0.8336, 0.6114], ["N", 0.0003, 0.3302, 0.6095], ["Ga", 0.1685, 0.6683, 0.5659], ["Ga", 0.3338, 0.0007, 0.5667], ["Ga", 0.1668, 0.1662, 0.5669], ["Ga", 0.3331, 0.4995, 0.567], ["Ga", 0.5006, 0.8331, 0.5672], ["Ga", 0.4994, 0.3326, 0.5669], ["Ga", 0.668, 0.6674, 0.5673], ["Ga", 0.8334, 0.9999, 0.5676], ["Ga", 0.6668, 0.1664, 0.567], ["Ga", 0.8328, 0.5006, 0.5665], ["Ga", 0.9998, 0.8333, 0.5674], ["Ga", 0.9999, 0.3317, 0.5663], ["N", 0.0, 0.5, 0.5525], ["N", 0.1667, 0.8333, 0.5525], ["N", 0.0, 0.0, 0.5525], ["N", 0.1667, 0.3333, 0.5525], ["N", 0.3333, 0.6667, 0.5525], ["N", 0.3333, 0.1667, 0.5525], ["N", 0.5, 0.5, 0.5525], ["N", 0.6667, 0.8333, 0.5525], ["N", 0.5, 0.0, 0.5525], ["N", 0.6667, 0.3333, 0.5525], ["N", 0.8333, 0.6667, 0.5525], ["N", 0.8333, 0.1667, 0.5525], ["Ga", 0.0, 0.5, 0.5089], ["Ga", 0.1667, 0.8333, 0.5089], ["Ga", 0.0, 0.0, 0.5089], ["Ga", 0.1667, 0.3333, 0.5089], ["Ga", 0.3333, 0.6667, 0.5089], ["Ga", 0.3333, 0.1667, 0.5089], ["Ga", 0.5, 0.5, 0.5089], ["Ga", 0.6667, 0.8333, 0.5089], ["Ga", 0.5, 0.0, 0.5089], ["Ga", 0.6667, 0.3333, 0.5089], ["Ga", 0.8333, 0.6667, 0.5089], ["Ga", 0.8333, 0.1667, 0.5089], ["N", 0.1667, 0.6667, 0.4947], ["N", 0.3333, 1.0, 0.4947], ["N", 0.1667, 0.1667, 0.4947], ["N", 0.3333, 0.5, 0.4947], ["N", 0.5, 0.8333, 0.4947], ["N", 0.5, 0.3333, 0.4947], ["N", 0.6667, 0.6667, 0.4947], ["N", 0.8333, 1.0, 0.4947], ["N", 0.6667, 0.1667, 0.4947], ["N", 0.8333, 0.5, 0.4947], ["N", 0.0, 0.8333, 0.4947], ["N", 1.0, 0.3333, 0.4947], ["Ga", 0.1667, 0.6667, 0.4511], ["Ga", 0.3333, 1.0, 0.4511], ["Ga", 0.1667, 0.1667, 0.4511], ["Ga", 0.3333, 0.5, 0.4511], ["Ga", 0.5, 0.8333, 0.4511], ["Ga", 0.5, 0.3333, 0.4511], ["Ga", 0.6667, 0.6667, 0.4511], ["Ga", 0.8333, 1.0, 0.4511], ["Ga", 0.6667, 0.1667, 0.4511], ["Ga", 0.8333, 0.5, 0.4511], ["Ga", 0.0, 0.8333, 0.4511], ["Ga", 1.0, 0.3333, 0.4511], ["N", 0.0, 0.5, 0.4368], ["N", 0.1667, 0.8333, 0.4368], ["N", 0.0, 0.0, 0.4368], ["N", 0.1667, 0.3333, 0.4368], ["N", 0.3333, 0.6667, 0.4368], ["N", 0.3333, 0.1667, 0.4368], ["N", 0.5, 0.5, 0.4368], ["N", 0.6667, 0.8333, 0.4368], ["N", 0.5, 0.0, 0.4368], ["N", 0.6667, 0.3333, 0.4368], ["N", 0.8333, 0.6667, 0.4368], ["N", 0.8333, 0.1667, 0.4368], ["Ga", 0.0, 0.5, 0.3933], ["Ga", 0.1667, 0.8333, 0.3933], ["Ga", 0.0, 0.0, 0.3933], ["Ga", 0.1667, 0.3333, 0.3933], ["Ga", 0.3333, 0.6667, 0.3933], ["Ga", 0.3333, 0.1667, 0.3933], ["Ga", 0.5, 0.5, 0.3933], ["Ga", 0.6667, 0.8333, 0.3933], ["Ga", 0.5, 0.0, 0.3933], ["Ga", 0.6667, 0.3333, 0.3933], ["Ga", 0.8333, 0.6667, 0.3933], ["Ga", 0.8333, 0.1667, 0.3933], ["N", 0.1667, 0.6667, 0.379], ["N", 0.3333, 1.0, 0.379], ["N", 0.1667, 0.1667, 0.379], ["N", 0.3333, 0.5, 0.379], ["N", 0.5, 0.8333, 0.379], ["N", 0.5, 0.3333, 0.379], ["N", 0.6667, 0.6667, 0.379], ["N", 0.8333, 1.0, 0.379], ["N", 0.6667, 0.1667, 0.379], ["N", 0.8333, 0.5, 0.379], ["N", 0.0, 0.8333, 0.379], ["N", 1.0, 0.3333, 0.379], ["H", 0.3333, 1.0, 0.3563], ["H", 0.1667, 0.1667, 0.3563], ["H", 0.3333, 0.5, 0.3563], ["H", 0.5, 0.8333, 0.3563], ["H", 0.6667, 0.6667, 0.3563], ["H", 0.6667, 0.1667, 0.3563], ["H", 0.8333, 0.5, 0.3563], ["H", 0.0, 0.8333, 0.3563], ["H", 1.0, 0.3333, 0.3563], ["Ga", 0.9966, 0.5001, 0.9979], ["Ga", 0.1669, 0.833, 0.0023], ["Ga", 0.0, 0.9982, 0.9998], ["Ga", 0.166, 0.3338, 0.0008], ["Ga", 0.331, 0.6682, 0.0003], ["Ga", 0.3365, 0.1716, 0.9993], ["Ga", 0.496, 0.4996, 0.0015], ["Ga", 0.6656, 0.8359, 0.0019], ["Ga", 0.4974, 0.9997, 0.999], ["Ga", 0.6679, 0.3357, 0.9993], ["Ga", 0.8319, 0.6668, 0.0023], ["Ga", 0.8325, 0.1636, 0.9992], ["N", 0.1626, 0.6631, 0.0147], ["N", 0.3345, 0.004, 0.0142], ["N", 0.167, 0.1666, 0.0138], ["N", 0.3302, 0.5012, 0.0147], ["N", 0.4969, 0.8344, 0.0144], ["N", 0.5026, 0.3367, 0.0148], ["N", 0.6639, 0.6669, 0.0149], ["N", 0.8351, 0.9997, 0.0149], ["N", 0.6659, 0.1656, 0.013], ["N", 0.8339, 0.5005, 0.0144], ["N", 0.9992, 0.8335, 0.015], ["N", 0.9973, 0.3334, 0.0133], ["Ga", 0.1656, 0.6654, 0.0578], ["Ga", 0.3343, 0.0013, 0.0576], ["Ga", 0.167, 0.1665, 0.0575], ["Ga", 0.3329, 0.5004, 0.058], ["Ga", 0.4992, 0.8337, 0.0578], ["Ga", 0.5007, 0.3336, 0.0579], ["Ga", 0.6663, 0.6666, 0.0582], ["Ga", 0.8341, 0.0003, 0.058], ["Ga", 0.6666, 0.1664, 0.057], ["Ga", 0.8339, 0.4996, 0.0577], ["Ga", 0.0, 0.834, 0.0582], ["Ga", 0.9994, 0.3336, 0.0571], ["N", 0.0, 0.5, 0.0721], ["N", 0.1667, 0.8333, 0.0721], ["N", 0.0, 0.0, 0.0721], ["N", 0.1667, 0.3333, 0.0721], ["N", 0.3333, 0.6667, 0.0721], ["N", 0.3333, 0.1667, 0.0721], ["N", 0.5, 0.5, 0.0721], ["N", 0.6667, 0.8333, 0.0721], ["N", 0.5, 0.0, 0.0721], ["N", 0.6667, 0.3333, 0.0721], ["N", 0.8333, 0.6667, 0.0721], ["N", 0.8333, 0.1667, 0.0721], ["Ga", 0.0, 0.5, 0.1156], ["Ga", 0.1667, 0.8333, 0.1156], ["Ga", 0.0, 0.0, 0.1156], ["Ga", 0.1667, 0.3333, 0.1156], ["Ga", 0.3333, 0.6667, 0.1156], ["Ga", 0.3333, 0.1667, 0.1156], ["Ga", 0.5, 0.5, 0.1156], ["Ga", 0.6667, 0.8333, 0.1156], ["Ga", 0.5, 0.0, 0.1156], ["Ga", 0.6667, 0.3333, 0.1156], ["Ga", 0.8333, 0.6667, 0.1156], ["Ga", 0.8333, 0.1667, 0.1156], ["N", 0.1667, 0.6667, 0.1299], ["N", 0.3333, 1.0, 0.1299], ["N", 0.1667, 0.1667, 0.1299], ["N", 0.3333, 0.5, 0.1299], ["N", 0.5, 0.8333, 0.1299], ["N", 0.5, 0.3333, 0.1299], ["N", 0.6667, 0.6667, 0.1299], ["N", 0.8333, 1.0, 0.1299], ["N", 0.6667, 0.1667, 0.1299], ["N", 0.8333, 0.5, 0.1299], ["N", 0.0, 0.8333, 0.1299], ["N", 1.0, 0.3333, 0.1299], ["Ga", 0.1667, 0.6667, 0.1734], ["Ga", 0.3333, 1.0, 0.1734], ["Ga", 0.1667, 0.1667, 0.1734], ["Ga", 0.3333, 0.5, 0.1734], ["Ga", 0.5, 0.8333, 0.1734], ["Ga", 0.5, 0.3333, 0.1734], ["Ga", 0.6667, 0.6667, 0.1734], ["Ga", 0.8333, 1.0, 0.1734], ["Ga", 0.6667, 0.1667, 0.1734], ["Ga", 0.8333, 0.5, 0.1734], ["Ga", 0.0, 0.8333, 0.1734], ["Ga", 1.0, 0.3333, 0.1734], ["N", 0.0, 0.5, 0.1877], ["N", 0.1667, 0.8333, 0.1877], ["N", 0.0, 0.0, 0.1877], ["N", 0.1667, 0.3333, 0.1877], ["N", 0.3333, 0.6667, 0.1877], ["N", 0.3333, 0.1667, 0.1877], ["N", 0.5, 0.5, 0.1877], ["N", 0.6667, 0.8333, 0.1877], ["N", 0.5, 0.0, 0.1877], ["N", 0.6667, 0.3333, 0.1877], ["N", 0.8333, 0.6667, 0.1877], ["N", 0.8333, 0.1667, 0.1877], ["Ga", 0.0, 0.5, 0.2312], ["Ga", 0.1667, 0.8333, 0.2312], ["Ga", 0.0, 0.0, 0.2312], ["Ga", 0.1667, 0.3333, 0.2312], ["Ga", 0.3333, 0.6667, 0.2312], ["Ga", 0.3333, 0.1667, 0.2312], ["Ga", 0.5, 0.5, 0.2312], ["Ga", 0.6667, 0.8333, 0.2312], ["Ga", 0.5, 0.0, 0.2312], ["Ga", 0.6667, 0.3333, 0.2312], ["Ga", 0.8333, 0.6667, 0.2312], ["Ga", 0.8333, 0.1667, 0.2312], ["N", 0.1667, 0.6667, 0.2455], ["N", 0.3333, 1.0, 0.2455], ["N", 0.1667, 0.1667, 0.2455], ["N", 0.3333, 0.5, 0.2455], ["N", 0.5, 0.8333, 0.2455], ["N", 0.5, 0.3333, 0.2455], ["N", 0.6667, 0.6667, 0.2455], ["N", 0.8333, 1.0, 0.2455], ["N", 0.6667, 0.1667, 0.2455], ["N", 0.8333, 0.5, 0.2455], ["N", 0.0, 0.8333, 0.2455], ["N", 1.0, 0.3333, 0.2455], ["H", 0.3333, 1.0, 0.2682], ["H", 0.1667, 0.1667, 0.2682], ["H", 0.3333, 0.5, 0.2682], ["H", 0.5, 0.8333, 0.2682], ["H", 0.6667, 0.6667, 0.2682], ["H", 0.6667, 0.1667, 0.2682], ["H", 0.8333, 0.5, 0.2682], ["H", 0.0, 0.8333, 0.2682], ["H", 1.0, 0.3333, 0.2682], ["O", 0.1397, 0.6925, 0.7216], ["O", 0.3794, 0.0434, 0.8514], ["Zr", 0.9226, 0.0531, 0.7645], ["O", 0.0417, 0.9777, 0.8615], ["Zr", 0.8196, 0.4943, 0.9278], ["O", 0.7093, 0.9817, 0.7605], ["O", 0.62, 0.4854, 0.917], ["Mg", 0.4815, 0.4304, 0.7473], ["O", 0.6677, 0.346, 0.6641], ["O", 0.8902, 0.4307, 0.8208], ["Zr", 0.7234, 0.3689, 0.847], ["O", 0.7674, 0.7904, 0.7288], ["O", 0.8543, 0.0488, 0.9036], ["O", 0.3143, 0.3431, 0.7188], ["Zr", 0.3742, 0.2825, 0.8099], ["O", 0.5247, 0.1558, 0.7132], ["O", 0.3397, 0.6532, 0.666], ["O", 0.6862, 0.1811, 0.8502], ["O", 0.0731, 0.7515, 0.841], ["Mg", 0.4951, 0.8215, 0.6829], ["Mg", 0.0801, 0.7348, 0.8831], ["O", 0.6743, 0.1459, 0.9139], ["O", 0.2752, 0.2605, 0.8516], ["Zr", 0.1664, 0.5041, 0.933], ["Zr", 0.5155, 0.9943, 0.8349], ["O", 0.2104, 0.0723, 0.8068], ["Mg", 0.8727, 0.0174, 0.8567], ["O", 0.6572, 0.7729, 0.904], ["O", 0.7515, 0.2596, 0.745], ["Zr", 0.688, 0.3494, 0.7061], ["O", 0.4827, 0.5161, 0.9602], ["O", 0.1697, 0.8325, 0.962], ["O", 0.4171, 0.7236, 0.7767], ["O", 0.9689, 0.2232, 0.8555], ["Zr", 0.0213, 0.9064, 0.8193], ["O", 0.0306, 0.3317, 0.9082], ["O", 0.4871, 0.9919, 0.9568], ["Zr", 0.3444, 0.4892, 0.6867], ["O", 0.6705, 0.8312, 0.6683], ["O", 0.4686, 0.5845, 0.8437], ["Zr", 0.1325, 0.1492, 0.7008], ["O", 0.1659, 0.8218, 0.7827], ["O", 0.172, 0.4671, 0.8377], ["O", 0.5641, 0.363, 0.8265], ["Zr", 0.3903, 0.3451, 0.9274], ["O", 0.329, 0.4209, 0.7882], ["Mg", 0.0228, 0.8379, 0.9393], ["O", 0.9891, 0.496, 0.9556], ["O", 0.1375, 0.5625, 0.7806], ["Zr", 0.1702, 0.3426, 0.8721], ["O", 0.6637, 0.5018, 0.7247], ["Zr", 0.2706, 0.7602, 0.7549], ["Zr", 0.9617, 0.4174, 0.749], ["Mg", 0.1888, 0.3505, 0.7549], ["O", 0.1757, 0.0029, 0.7151], ["O", 0.3513, 0.9674, 0.7438], ["O", 0.1344, 0.1557, 0.753], ["Zr", 0.3447, 0.5925, 0.8135], ["O", 0.0058, 0.0212, 0.6668], ["O", 0.4704, 0.9701, 0.665], ["Mg", 0.6812, 0.6589, 0.6908], ["O", 0.6837, 0.3457, 0.9588], ["O", 0.1854, 0.1986, 0.9072], ["O", 0.2045, 0.9161, 0.9061], ["Zr", 0.309, 0.8348, 0.9319], ["O", 0.612, 0.6207, 0.7724], ["O", 0.9828, 0.8992, 0.7676], ["O", 0.3159, 0.1494, 0.6672], ["O", 0.9265, 0.6862, 0.9104], ["Zr", 0.667, 0.9748, 0.9271], ["O", 0.9874, 0.2683, 0.7764], ["Zr", 0.3447, 0.0148, 0.6908], ["O", 0.1613, 0.3234, 0.6673], ["Zr", 0.2203, 0.0308, 0.7617], ["O", 0.4721, 0.8556, 0.9047], ["O", 0.4326, 0.216, 0.903], ["O", 0.5105, 0.5113, 0.6653], ["O", 0.1632, 0.3342, 0.959], ["O", 0.3906, 0.7759, 0.8391], ["Mg", 0.8324, 0.0081, 0.6821], ["O", 0.0405, 0.5183, 0.66], ["Mg", 0.9944, 0.3478, 0.6837], ["O", 0.9404, 0.0999, 0.7178], ["Mg", 0.5403, 0.1805, 0.9357], ["O", 0.3746, 0.2115, 0.9595], ["O", 0.8707, 0.6995, 0.8055], ["Zr", 0.0231, 0.654, 0.6847], ["O", 0.9058, 0.0002, 0.8116], ["Zr", 0.8094, 0.6798, 0.7608], ["O", 0.5252, 0.0422, 0.793], ["O", 0.852, 0.6654, 0.6691], ["Mg", 0.8369, 0.232, 0.8871], ["Zr", 0.578, 0.066, 0.7501], ["O", 0.4908, 0.87, 0.7255], ["O", 0.9037, 0.561, 0.7631], ["Zr", 0.0081, 0.1525, 0.9344], ["Zr", 0.2585, 0.0838, 0.8778], ["O", 0.9004, 0.4503, 0.707], ["O", 0.4834, 0.6263, 0.7166], ["O", 0.407, 0.233, 0.7684], ["O", 0.8217, 0.414, 0.8875], ["Zr", 0.5178, 0.7479, 0.8711], ["O", 0.8405, 0.1286, 0.9591], ["O", 0.6582, 0.9235, 0.8528], ["O", 0.1764, 0.8334, 0.6658], ["O", 0.3077, 0.6722, 0.9591], ["Zr", 0.5868, 0.7697, 0.7484], ["Zr", 0.0165, 0.6314, 0.805], ["O", 0.1093, 0.4131, 0.7229], ["O", 0.0116, 0.9953, 0.958], ["O", 0.8398, 0.1772, 0.6664], ["O", 0.1798, 0.6571, 0.9067], ["Zr", 0.6581, 0.6629, 0.9387], ["Mg", 0.9909, 0.3232, 0.8183], ["O", 0.8261, 0.6726, 0.9607], ["O", 0.3146, 0.4799, 0.9052], ["O", 0.6564, 0.8313, 0.9609]]}, "structure_after_r2scan": {"lattice_angstrom": [[9.567, 5.524, 0.0], [-9.567, 5.524, 0.0], [0.0, 0.0, 44.926]], "sites_fractional": [["Ga", 0.0059, 0.502, 0.62], ["Ga", 0.1723, 0.8366, 0.6237], ["Ga", 0.0045, 0.0023, 0.626], ["Ga", 0.166, 0.3292, 0.6244], ["Ga", 0.3332, 0.6649, 0.6243], ["Ga", 0.3354, 0.1672, 0.6257], ["Ga", 0.5048, 0.4998, 0.6238], ["Ga", 0.6701, 0.8328, 0.6256], ["Ga", 0.5004, 0.9976, 0.6247], ["Ga", 0.6691, 0.3337, 0.6242], ["Ga", 0.8382, 0.6664, 0.6266], ["Ga", 0.8337, 0.1688, 0.6256], ["N", 0.1734, 0.6721, 0.6086], ["N", 0.3367, 0.003, 0.6102], ["N", 0.17, 0.1665, 0.6105], ["N", 0.3341, 0.4971, 0.6106], ["N", 0.503, 0.8314, 0.6106], ["N", 0.5007, 0.332, 0.6104], ["N", 0.6728, 0.6676, 0.6112], ["N", 0.8357, 0.0007, 0.6112], ["N", 0.6664, 0.1652, 0.6106], ["N", 0.8363, 0.5018, 0.6099], ["N", 0.0023, 0.8343, 0.6113], ["N", 0.0024, 0.3317, 0.6095], ["Ga", 0.1686, 0.6684, 0.5659], ["Ga", 0.334, 0.0009, 0.5669], ["Ga", 0.1672, 0.1664, 0.5671], ["Ga", 0.3331, 0.4994, 0.567], ["Ga", 0.5007, 0.8332, 0.5671], ["Ga", 0.4995, 0.3326, 0.567], ["Ga", 0.6682, 0.6674, 0.5673], ["Ga", 0.8337, 0.0001, 0.5676], ["Ga", 0.6667, 0.1663, 0.5671], ["Ga", 0.8329, 0.5007, 0.5666], ["Ga", 0.9998, 0.8334, 0.5675], ["Ga", 0.0002, 0.332, 0.5664], ["N", 0.0, 0.5, 0.5525], ["N", 0.1667, 0.8333, 0.5525], ["N", 0.0, 0.0, 0.5525], ["N", 0.1667, 0.3333, 0.5525], ["N", 0.3333, 0.6667, 0.5525], ["N", 0.3333, 0.1667, 0.5525], ["N", 0.5, 0.5, 0.5525], ["N", 0.6667, 0.8333, 0.5525], ["N", 0.5, 0.0, 0.5525], ["N", 0.6667, 0.3333, 0.5525], ["N", 0.8333, 0.6667, 0.5525], ["N", 0.8333, 0.1667, 0.5525], ["Ga", 0.0, 0.5, 0.5089], ["Ga", 0.1667, 0.8333, 0.5089], ["Ga", 0.0, 0.0, 0.5089], ["Ga", 0.1667, 0.3333, 0.5089], ["Ga", 0.3333, 0.6667, 0.5089], ["Ga", 0.3333, 0.1667, 0.5089], ["Ga", 0.5, 0.5, 0.5089], ["Ga", 0.6667, 0.8333, 0.5089], ["Ga", 0.5, 0.0, 0.5089], ["Ga", 0.6667, 0.3333, 0.5089], ["Ga", 0.8333, 0.6667, 0.5089], ["Ga", 0.8333, 0.1667, 0.5089], ["N", 0.1667, 0.6667, 0.4947], ["N", 0.3333, 1.0, 0.4947], ["N", 0.1667, 0.1667, 0.4947], ["N", 0.3333, 0.5, 0.4947], ["N", 0.5, 0.8333, 0.4947], ["N", 0.5, 0.3333, 0.4947], ["N", 0.6667, 0.6667, 0.4947], ["N", 0.8333, 1.0, 0.4947], ["N", 0.6667, 0.1667, 0.4947], ["N", 0.8333, 0.5, 0.4947], ["N", 0.0, 0.8333, 0.4947], ["N", 1.0, 0.3333, 0.4947], ["Ga", 0.1667, 0.6667, 0.4511], ["Ga", 0.3333, 1.0, 0.4511], ["Ga", 0.1667, 0.1667, 0.4511], ["Ga", 0.3333, 0.5, 0.4511], ["Ga", 0.5, 0.8333, 0.4511], ["Ga", 0.5, 0.3333, 0.4511], ["Ga", 0.6667, 0.6667, 0.4511], ["Ga", 0.8333, 1.0, 0.4511], ["Ga", 0.6667, 0.1667, 0.4511], ["Ga", 0.8333, 0.5, 0.4511], ["Ga", 0.0, 0.8333, 0.4511], ["Ga", 1.0, 0.3333, 0.4511], ["N", 0.0, 0.5, 0.4368], ["N", 0.1667, 0.8333, 0.4368], ["N", 0.0, 0.0, 0.4368], ["N", 0.1667, 0.3333, 0.4368], ["N", 0.3333, 0.6667, 0.4368], ["N", 0.3333, 0.1667, 0.4368], ["N", 0.5, 0.5, 0.4368], ["N", 0.6667, 0.8333, 0.4368], ["N", 0.5, 0.0, 0.4368], ["N", 0.6667, 0.3333, 0.4368], ["N", 0.8333, 0.6667, 0.4368], ["N", 0.8333, 0.1667, 0.4368], ["Ga", 0.0, 0.5, 0.3933], ["Ga", 0.1667, 0.8333, 0.3933], ["Ga", 0.0, 0.0, 0.3933], ["Ga", 0.1667, 0.3333, 0.3933], ["Ga", 0.3333, 0.6667, 0.3933], ["Ga", 0.3333, 0.1667, 0.3933], ["Ga", 0.5, 0.5, 0.3933], ["Ga", 0.6667, 0.8333, 0.3933], ["Ga", 0.5, 0.0, 0.3933], ["Ga", 0.6667, 0.3333, 0.3933], ["Ga", 0.8333, 0.6667, 0.3933], ["Ga", 0.8333, 0.1667, 0.3933], ["N", 0.1667, 0.6667, 0.379], ["N", 0.3333, 1.0, 0.379], ["N", 0.1667, 0.1667, 0.379], ["N", 0.3333, 0.5, 0.379], ["N", 0.5, 0.8333, 0.379], ["N", 0.5, 0.3333, 0.379], ["N", 0.6667, 0.6667, 0.379], ["N", 0.8333, 1.0, 0.379], ["N", 0.6667, 0.1667, 0.379], ["N", 0.8333, 0.5, 0.379], ["N", 0.0, 0.8333, 0.379], ["N", 1.0, 0.3333, 0.379], ["H", 0.3333, 1.0, 0.3563], ["H", 0.1667, 0.1667, 0.3563], ["H", 0.3333, 0.5, 0.3563], ["H", 0.5, 0.8333, 0.3563], ["H", 0.6667, 0.6667, 0.3563], ["H", 0.6667, 0.1667, 0.3563], ["H", 0.8333, 0.5, 0.3563], ["H", 0.0, 0.8333, 0.3563], ["H", 1.0, 0.3333, 0.3563], ["Ga", 0.9949, 0.4995, 0.9978], ["Ga", 0.1648, 0.8324, 0.002], ["Ga", 0.9983, 0.9974, 0.9996], ["Ga", 0.1638, 0.3326, 0.0005], ["Ga", 0.3291, 0.6672, 1.0], ["Ga", 0.3349, 0.171, 0.9992], ["Ga", 0.4938, 0.4989, 0.0013], ["Ga", 0.6638, 0.8352, 0.0015], ["Ga", 0.4954, 0.9986, 0.9987], ["Ga", 0.6663, 0.3348, 0.9991], ["Ga", 0.8296, 0.6657, 0.0019], ["Ga", 0.8302, 0.1625, 0.9989], ["N", 0.1612, 0.6628, 0.0145], ["N", 0.3327, 0.0031, 0.014], ["N", 0.1654, 0.1661, 0.0137], ["N", 0.3282, 0.5004, 0.0145], ["N", 0.4952, 0.8335, 0.0142], ["N", 0.5013, 0.3363, 0.0146], ["N", 0.6621, 0.6662, 0.0148], ["N", 0.8333, 0.9988, 0.0147], ["N", 0.664, 0.1648, 0.0129], ["N", 0.8323, 0.4999, 0.0142], ["N", 0.9972, 0.8326, 0.0148], ["N", 0.9954, 0.3326, 0.0131], ["Ga", 0.1654, 0.6653, 0.0577], ["Ga", 0.3341, 0.0011, 0.0575], ["Ga", 0.1668, 0.1665, 0.0574], ["Ga", 0.3325, 0.5002, 0.0579], ["Ga", 0.499, 0.8336, 0.0577], ["Ga", 0.5006, 0.3337, 0.0577], ["Ga", 0.666, 0.6666, 0.0581], ["Ga", 0.8339, 0.0003, 0.0578], ["Ga", 0.6663, 0.1662, 0.0569], ["Ga", 0.8336, 0.4996, 0.0576], ["Ga", 0.9997, 0.8337, 0.0581], ["Ga", 0.9991, 0.3335, 0.057], ["N", 0.0, 0.5, 0.0721], ["N", 0.1667, 0.8333, 0.0721], ["N", 0.0, 0.0, 0.0721], ["N", 0.1667, 0.3333, 0.0721], ["N", 0.3333, 0.6667, 0.0721], ["N", 0.3333, 0.1667, 0.0721], ["N", 0.5, 0.5, 0.0721], ["N", 0.6667, 0.8333, 0.0721], ["N", 0.5, 0.0, 0.0721], ["N", 0.6667, 0.3333, 0.0721], ["N", 0.8333, 0.6667, 0.0721], ["N", 0.8333, 0.1667, 0.0721], ["Ga", 0.0, 0.5, 0.1156], ["Ga", 0.1667, 0.8333, 0.1156], ["Ga", 0.0, 0.0, 0.1156], ["Ga", 0.1667, 0.3333, 0.1156], ["Ga", 0.3333, 0.6667, 0.1156], ["Ga", 0.3333, 0.1667, 0.1156], ["Ga", 0.5, 0.5, 0.1156], ["Ga", 0.6667, 0.8333, 0.1156], ["Ga", 0.5, 0.0, 0.1156], ["Ga", 0.6667, 0.3333, 0.1156], ["Ga", 0.8333, 0.6667, 0.1156], ["Ga", 0.8333, 0.1667, 0.1156], ["N", 0.1667, 0.6667, 0.1299], ["N", 0.3333, 1.0, 0.1299], ["N", 0.1667, 0.1667, 0.1299], ["N", 0.3333, 0.5, 0.1299], ["N", 0.5, 0.8333, 0.1299], ["N", 0.5, 0.3333, 0.1299], ["N", 0.6667, 0.6667, 0.1299], ["N", 0.8333, 1.0, 0.1299], ["N", 0.6667, 0.1667, 0.1299], ["N", 0.8333, 0.5, 0.1299], ["N", 0.0, 0.8333, 0.1299], ["N", 1.0, 0.3333, 0.1299], ["Ga", 0.1667, 0.6667, 0.1734], ["Ga", 0.3333, 1.0, 0.1734], ["Ga", 0.1667, 0.1667, 0.1734], ["Ga", 0.3333, 0.5, 0.1734], ["Ga", 0.5, 0.8333, 0.1734], ["Ga", 0.5, 0.3333, 0.1734], ["Ga", 0.6667, 0.6667, 0.1734], ["Ga", 0.8333, 1.0, 0.1734], ["Ga", 0.6667, 0.1667, 0.1734], ["Ga", 0.8333, 0.5, 0.1734], ["Ga", 0.0, 0.8333, 0.1734], ["Ga", 1.0, 0.3333, 0.1734], ["N", 0.0, 0.5, 0.1877], ["N", 0.1667, 0.8333, 0.1877], ["N", 0.0, 0.0, 0.1877], ["N", 0.1667, 0.3333, 0.1877], ["N", 0.3333, 0.6667, 0.1877], ["N", 0.3333, 0.1667, 0.1877], ["N", 0.5, 0.5, 0.1877], ["N", 0.6667, 0.8333, 0.1877], ["N", 0.5, 0.0, 0.1877], ["N", 0.6667, 0.3333, 0.1877], ["N", 0.8333, 0.6667, 0.1877], ["N", 0.8333, 0.1667, 0.1877], ["Ga", 0.0, 0.5, 0.2312], ["Ga", 0.1667, 0.8333, 0.2312], ["Ga", 0.0, 0.0, 0.2312], ["Ga", 0.1667, 0.3333, 0.2312], ["Ga", 0.3333, 0.6667, 0.2312], ["Ga", 0.3333, 0.1667, 0.2312], ["Ga", 0.5, 0.5, 0.2312], ["Ga", 0.6667, 0.8333, 0.2312], ["Ga", 0.5, 0.0, 0.2312], ["Ga", 0.6667, 0.3333, 0.2312], ["Ga", 0.8333, 0.6667, 0.2312], ["Ga", 0.8333, 0.1667, 0.2312], ["N", 0.1667, 0.6667, 0.2455], ["N", 0.3333, 1.0, 0.2455], ["N", 0.1667, 0.1667, 0.2455], ["N", 0.3333, 0.5, 0.2455], ["N", 0.5, 0.8333, 0.2455], ["N", 0.5, 0.3333, 0.2455], ["N", 0.6667, 0.6667, 0.2455], ["N", 0.8333, 1.0, 0.2455], ["N", 0.6667, 0.1667, 0.2455], ["N", 0.8333, 0.5, 0.2455], ["N", 0.0, 0.8333, 0.2455], ["N", 1.0, 0.3333, 0.2455], ["H", 0.3333, 1.0, 0.2682], ["H", 0.1667, 0.1667, 0.2682], ["H", 0.3333, 0.5, 0.2682], ["H", 0.5, 0.8333, 0.2682], ["H", 0.6667, 0.6667, 0.2682], ["H", 0.6667, 0.1667, 0.2682], ["H", 0.8333, 0.5, 0.2682], ["H", 0.0, 0.8333, 0.2682], ["H", 1.0, 0.3333, 0.2682], ["O", 0.1509, 0.6978, 0.7208], ["O", 0.3759, 0.0487, 0.8503], ["Zr", 0.9245, 0.0554, 0.7641], ["O", 0.0368, 0.9763, 0.8611], ["Zr", 0.8156, 0.4925, 0.9277], ["O", 0.712, 0.9843, 0.759], ["O", 0.6153, 0.4824, 0.9172], ["Mg", 0.4844, 0.4237, 0.7488], ["O", 0.6717, 0.349, 0.664], ["O", 0.8904, 0.432, 0.8195], ["Zr", 0.7242, 0.37, 0.8462], ["O", 0.7697, 0.792, 0.7284], ["O", 0.849, 0.0456, 0.9037], ["O", 0.3214, 0.3504, 0.7196], ["Zr", 0.372, 0.2786, 0.8108], ["O", 0.5307, 0.1559, 0.7123], ["O", 0.341, 0.6521, 0.6652], ["O", 0.6861, 0.1815, 0.8484], ["O", 0.0697, 0.7521, 0.8406], ["Mg", 0.496, 0.8171, 0.6837], ["Mg", 0.0743, 0.731, 0.8827], ["O", 0.6648, 0.1397, 0.9127], ["O", 0.2709, 0.2585, 0.8517], ["Zr", 0.1618, 0.5016, 0.9328], ["Zr", 0.5102, 0.9933, 0.8353], ["O", 0.2041, 0.0721, 0.8065], ["Mg", 0.8662, 0.0133, 0.8566], ["O", 0.6492, 0.7689, 0.9038], ["O", 0.753, 0.2637, 0.7455], ["Zr", 0.6915, 0.3512, 0.706], ["O", 0.4782, 0.5137, 0.9601], ["O", 0.1644, 0.831, 0.9616], ["O", 0.4164, 0.7164, 0.7757], ["O", 0.9637, 0.219, 0.8556], ["Zr", 0.0162, 0.9054, 0.8189], ["O", 0.0248, 0.33, 0.9081], ["O", 0.4837, 0.989, 0.9566], ["Zr", 0.3482, 0.4918, 0.6869], ["O", 0.674, 0.8344, 0.6676], ["O", 0.4626, 0.5828, 0.8435], ["Zr", 0.1354, 0.1506, 0.7008], ["O", 0.1678, 0.824, 0.7823], ["O", 0.1661, 0.4616, 0.8372], ["O", 0.5637, 0.3633, 0.8265], ["Zr", 0.3842, 0.3428, 0.9275], ["O", 0.3295, 0.4178, 0.7888], ["Mg", 0.0181, 0.8362, 0.9388], ["O", 0.9855, 0.4953, 0.9555], ["O", 0.141, 0.566, 0.7804], ["Zr", 0.1645, 0.3396, 0.8719], ["O", 0.665, 0.5018, 0.7248], ["Zr", 0.2764, 0.7647, 0.7549], ["Zr", 0.9646, 0.4187, 0.7492], ["Mg", 0.1926, 0.3518, 0.7552], ["O", 0.1765, 0.0035, 0.7148], ["O", 0.352, 0.9712, 0.7431], ["O", 0.1363, 0.1571, 0.7522], ["Zr", 0.3389, 0.5894, 0.8131], ["O", 0.0092, 0.0252, 0.6665], ["O", 0.4702, 0.9663, 0.6652], ["Mg", 0.6818, 0.6618, 0.6906], ["O", 0.6809, 0.3422, 0.9584], ["O", 0.1781, 0.1954, 0.907], ["O", 0.1994, 0.9117, 0.9054], ["Zr", 0.3038, 0.832, 0.9317], ["O", 0.6116, 0.6202, 0.7714], ["O", 0.9831, 0.9003, 0.7672], ["O", 0.3202, 0.1485, 0.6675], ["O", 0.9201, 0.6838, 0.9099], ["Zr", 0.6605, 0.9711, 0.9267], ["O", 0.9888, 0.2685, 0.7763], ["Zr", 0.346, 0.0117, 0.6915], ["O", 0.1664, 0.3262, 0.6672], ["Zr", 0.2188, 0.0295, 0.7619], ["O", 0.4649, 0.8537, 0.9044], ["O", 0.4259, 0.2141, 0.903], ["O", 0.5109, 0.5101, 0.665], ["O", 0.1596, 0.332, 0.9588], ["O", 0.3849, 0.7737, 0.8384], ["Mg", 0.8352, 0.0108, 0.682], ["O", 0.0413, 0.52, 0.66], ["Mg", 0.9984, 0.3501, 0.6839], ["O", 0.9432, 0.1022, 0.7173], ["Mg", 0.5356, 0.1789, 0.9353], ["O", 0.3703, 0.2093, 0.9593], ["O", 0.8691, 0.6983, 0.8047], ["Zr", 0.0255, 0.6555, 0.6851], ["O", 0.9007, 0.9989, 0.811], ["Zr", 0.8092, 0.6794, 0.7601], ["O", 0.5197, 0.0313, 0.7928], ["O", 0.8541, 0.6666, 0.6691], ["Mg", 0.8313, 0.2287, 0.8869], ["Zr", 0.5797, 0.0692, 0.7502], ["O", 0.4907, 0.8731, 0.726], ["O", 0.9116, 0.5678, 0.7618], ["Zr", 0.0019, 0.1502, 0.9343], ["Zr", 0.2523, 0.0816, 0.8779], ["O", 0.9041, 0.4512, 0.7071], ["O", 0.4929, 0.6439, 0.7135], ["O", 0.4081, 0.2294, 0.7691], ["O", 0.8166, 0.4112, 0.8873], ["Zr", 0.5097, 0.7435, 0.871], ["O", 0.8343, 0.1278, 0.9588], ["O", 0.6514, 0.9206, 0.8531], ["O", 0.1763, 0.8333, 0.6654], ["O", 0.3034, 0.6696, 0.9588], ["Zr", 0.5888, 0.7721, 0.7481], ["Zr", 0.0186, 0.6342, 0.8045], ["O", 0.1117, 0.4142, 0.7231], ["O", 0.0062, 0.9933, 0.9578], ["O", 0.8448, 0.1804, 0.6659], ["O", 0.1744, 0.6537, 0.9065], ["Zr", 0.6532, 0.6602, 0.9384], ["Mg", 0.9836, 0.317, 0.8184], ["O", 0.8209, 0.6685, 0.9604], ["O", 0.3094, 0.4772, 0.9049], ["O", 0.6526, 0.8289, 0.9607]]}, "definitions": "The barrier for holes is the channel's valence edge less the insulator's, and that for electrons is the insulator's conduction edge less the channel's. By our own rule, the glass's valence edge passes over one filled level for every 20 anions, which in oxides usually puts it 0.2 to 0.7 eV under the highest, and with nitrogen can put it further. Its conduction edge passes over up to as many empty levels that are spread over fewer than ten atoms.", "notes_on_the_results": {"known_limit": "Against 12 measured cases on GaN and SiC, ten of this method's conduction edges were within about 0.8 eV, as often high as low. MgO's was about 3 eV too low, and that of an oxide of Al and Ti 1.5 eV too high. So a change in the barrier for electrons between insulators was no better than predicting none. "}, "run_times": ["r²SCAN and HSE06 on the channel's crystal (4 atoms): 11 s on 16 vCPUs (Intel Xeon).", "melt, quench and vibrations of the glass with PET-MAD, 6 runs (108 atoms): 1,157 to 1,258 s each on 4 vCPUs (Intel Xeon).", "r²SCAN relaxation of the glass in the DFT code, 6 runs (108 atoms): 94 to 515 s each on 16 vCPUs (AMD EPYC, Intel Xeon).", "levels of the glass in the DFT code, once with HSE06 and twice with dielectric-dependent PBE0, 6 runs (108 atoms): 250 to 481 s each on 16 vCPUs (AMD EPYC).", "melt and quench of the insulator on the channel with PET-MAD, 10 runs (285 atoms): 736 to 1,942 s each on 16 vCPUs (AMD EPYC, Intel Xeon).", "r²SCAN relaxation of the stack in the DFT code, 10 runs (375 atoms): 275 to 1,106 s each on 16 vCPUs (AMD EPYC, Intel Xeon)."]}